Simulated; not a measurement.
{"formula": "C4H7KO6", "space_group": "Cc", "property": "spin–orbit splittings at the band edges", "method": {"name": "r²SCAN with spin–orbit coupling", "program": "dft", "known_error": "In our tests on 11 semiconductors with no atom heavier than tellurium, r²SCAN's split-off energies were typically 5% under the measured ones (in Carrier and Wei, arXiv:cond-mat/0403409), while its gaps are usually too narrow, and its spin splittings have had only one test against measurement (Sakano et al., arXiv:1205.3005)."}, "notes": ["The bands, and so the gap, were made self-consistent with spin–orbit coupling, with no atom moved.", "Coordinates of k are in the reciprocal axes of the conventional cell.", "The remaining notes are on the crystal's structure and ground state.", "The gap in r²SCAN+rVV10 is typically 20 to 30% too narrow, by our tests."], "values": {"r²SCAN_gap_without_the_coupling_eV": 5.04, "r²SCAN_gap_with_the_coupling_eV": 5.04, "valence_top_at": "near k = (0.42, 0, −0.58)", "conduction_bottom_at": "Γ", "valence_spin_splitting_meV": 2, "conduction_spin_splitting_meV": 0, "conduction_spin_splitting_coefficient_α_eV_Å": "under 0.05"}, "structure": {"cell": {"a": 10.377, "b": 10.303, "c": 7.541, "beta": 121.08}, "sites": [["K", "4a", 0.0027, 0.0634, 0.0018], ["H", "4a", 0.0326, 0.3095, 0.6596], ["H", "4a", 0.157, 0.4378, 0.6864], ["H", "4a", 0.1744, 0.3237, 0.2513], ["H", "4a", 0.2821, 0.0542, 0.7719], ["H", "4a", 0.3632, 0.2801, 0.7964], ["H", "4a", 0.3126, 0.104, 0.0829], ["H", "4a", 0.4237, 0.121, 0.325], ["C", "4a", 0.1488, 0.3436, 0.7464], ["C", "4a", 0.1865, 0.2313, 0.4896], ["C", "4a", 0.2026, 0.3565, 0.9753], ["C", "4a", 0.247, 0.2445, 0.7201], ["O", "4a", 0.1038, 0.142, 0.3868], ["O", "4a", 0.1055, 0.3313, 0.0279], ["O", "4a", 0.2263, 0.3273, 0.4145], ["O", "4a", 0.2367, 0.127, 0.8086], ["O", "4a", 0.3285, 0.082, 0.2189], ["O", "4a", 0.3352, 0.388, 0.0974]], "relaxed_in": "r²SCAN+rVV10", "starting_structure": "a measured one from the Crystallography Open Database"}, "ground_state": {"method": "r²SCAN+rVV10", "program": "dft", "energy_above_hull_meV_per_atom": 103, "magnetic_order": "none"}, "notes_on_the_results": {"notes": ["Without the coupling, neither edge is a threefold level that lies clear of the other bands, so no split-off energy is given.", "Spins at the valence edge: the band's two branches lie 1.6 meV apart. The edge is a valley away from the k-points at which time reversal makes them meet, so it has no linear coefficient.", "Spins at the conduction edge: the band's two branches lie within 1 meV of each other. Near Γ they have no splitting that is linear in k, or one with a coefficient under 0.05 eV Å."]}, "run_times": {"this_property": ["r²SCAN single point (36 atoms, 32 k-points): 19 s on 4 vCPUs (AMD EPYC).", "r²SCAN single point (36 atoms, 100 k-points): 20 s on 16 vCPUs (AMD EPYC).", "r²SCAN single point with band energies, 2 runs (36 atoms, 32 k-points): 10 s (bands at 16 k-points) and 19 s (bands at 74 k-points) on 16 vCPUs (AMD EPYC).", "r²SCAN+SOC single point with band energies (36 atoms, 32 k-points, with a search for the band edges over many further k-points): 75 s on 16 vCPUs (AMD EPYC).", "Together these used 34 vCPU-minutes."]}}